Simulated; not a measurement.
{"formula": "Rb4Ag2BiSb", "space_group": "Amm2", "property": "effective masses", "method": {"name": "r²SCAN+rVV10 without spin–orbit coupling or phonons, as the bare bands' conductivity masses, averaged over each edge's carriers at 300 K", "program": "The DFT code and BoltzTraP2 26.3.1", "known_error": "Without spin–orbit coupling, masses in compounds of Tl, Pb, Bi, Po or At can be far off, and in our tests on two lead chalcogenides were about four times the measured ones or more."}, "notes": ["A carrier's mass is the harmonic mean over directions.", "The distance to the next band is the least at one k-point, among the states within 0.1 eV of the edge.", "Spin–orbit coupling on its heavy atoms can change the masses markedly.", "Coordinates of k are in the reciprocal axes of the conventional cell.", "The remaining notes are on the crystal's structure and ground state.", "The gap in r²SCAN+rVV10 is typically 20 to 30% too narrow, by our tests.", "With spin–orbit coupling a gap in r²SCAN+rVV10 is usually too narrow, so it needn't be nearer the real one than the gap without."], "values": {"electron_mass_mₑ": 0.3, "electron_masses_by_direction_mₑ": {"along a": 0.23, "along b": 0.32, "along c": 0.39}, "electron_density_of_states_mass_mₑ": 0.29, "effective_density_of_conduction_states_at_300_K_per_cm3": 3.9e+18, "conduction_bottom_at": "Γ", "distance_to_the_next_conduction_band_eV": 0.05, "hole_mass_mₑ": 3.0, "hole_masses_by_direction_mₑ": {"along c": 2.4, "along a": 2.4, "along b": 6.0}, "hole_density_of_states_mass_mₑ": 7.9, "effective_density_of_valence_states_at_300_K_per_cm3": 5.5e+20, "valence_top_at": "zone-boundary point k = (0, 1, 0)", "distance_to_the_next_valence_band_eV": 0.05}, "structure": {"cell": {"a": 6.504, "b": 10.967, "c": 8.444}, "sites": [["Rb", "4d", 0, 0.1683, 0], ["Rb", "4e", 0.5, 0.1722, 0.304], ["Ag", "4c", 0.2562, 0, 0.6583], ["Bi", "2a", 0, 0, 0.3964], ["Sb", "2b", 0.5, 0, 0.9164]], "relaxed_in": "r²SCAN+rVV10", "starting_structure": "a calculated one from the Open Quantum Materials Database"}, "ground_state": {"method": "r²SCAN+rVV10", "program": "dft", "energy_above_hull_meV_per_atom": 0, "magnetic_order": "none"}, "run_times": {"this_property": ["r²SCAN+rVV10 single point with band energies (8 atoms, 36 k-points, bands at 39 k-points): 17 s on 4 vCPUs (AMD EPYC).", "r²SCAN+rVV10 single point with band energies, 5 runs (8 atoms, 36 k-points): from 13 s (bands at 139 k-points) to 35 s (bands at 253 k-points) on 16 vCPUs, summing to 97 s.", "BoltzTraP2, band interpolation and Boltzmann transport (8 atoms, 6 bands, 632 irreducible k-points): 17 s on 4 vCPUs (AMD EPYC).", "Together these used 28 vCPU-minutes."]}}